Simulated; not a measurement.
{"material": "Rh(111) on Sr₂TiO₄(001) (K₂NiF₄ structure)", "family": "metal films on oxides and halides", "design": {"metal": "Rh(111)", "substrate": "Sr2TiO4(001)"}, "interface": "Rh(111) on Sr₂TiO₄(001) (K₂NiF₄ structure)", "metal_structure": "fcc", "model": "A clean film on a clean face, at 0 K. It is strained to a common cell with at least six of its atoms to a layer, and never to a smaller one or a multiple of that, even where the two lattices match, so it usually meets the face at many different sites. The work of adhesion is the work to part them, or twice the metal's surface energy if that is less. The contact angle follows from it by the Young–Dupré equation.", "method": "r²SCAN+rVV10 with PAW at 450 eV, in the DFT code. The learned potential PET-MAD searched for the face's reconstruction and the film's placing, and DFT relaxed the lowest that it found, with the ceramic's lower half held and the film's outer layers rigid. There is no dipole correction. Each material's crystal and surface energy, and an insulator's band edges, were calculated once beforehand, and aren't among this design's timed runs.", "check_against_measurements": {"summary": "The work of adhesion was compared with published wetting, mostly read at second hand (Harding 1970, Ogino 1973, Li 1992, Gladkikh 2015, and others). Nearly all is of liquid drops, whose works were divided by 0.78, the median ratio of the liquids' measured tensions to the calculated surface energies. On 46 pairs, changes were 0.73 J/m² off, against 0.84 for predicting none, but changes of substrate alone were no better than predicting none, and Fe, Co and Ni on silica came out about 1 J/m² too low. So the least change is supported only for a change of metal. A single contact angle, fitted to all pairs, does better, at 0.60. Pairs that reacted in the laboratory were left out, though some are allowed here, such as Ti on MgO. The angle was not scored, and the height and the barrier are unchecked. Three pairs that were found later, on Y₂O₃ and BaTiO₃, were missed by 0.4 to 0.6 J/m², and leave those figures nearly as they are. Only 16 of the listed crystals were compared, so the rest are unchecked, as are films of Sb, Bi and compounds.", "properties": {"work of adhesion": {"bar": "missed, with an error in a change of 0.73 J/m² where at most 0.45 was allowed, and 73% of signs right where 80% were needed", "least_change_taken_as_resolved": "0.8 J/m²"}}, "failed": {"a work of adhesion's change between two substrates": "an error in a change of 0.68 J/m², against a bar of 0.45 and 0.60 for predicting no change"}}, "warnings": ["There is no Hubbard U, and no spin unless the metal is a magnet, so electrons that pass to the oxide's cations are poorly described."], "work_of_adhesion_J_per_m2": 1.13, "work_to_part_J_per_m2": 1.13, "work_to_part_before_sides_relax_J_per_m2": 1.6, "work_to_part_by_PET_MAD_J_per_m2": 0.78, "given_back_as_sides_relax_J_per_m2": {"film": 0.24, "ceramic": 0.23}, "contact_angle_degrees": 125, "metal_surface_energy_J_per_m2": 2.67, "ceramic_surface_energy_mean_of_both_faces_J_per_m2": 0.91, "first_layer_above_highest_ceramic_atom_angstrom": 2.4, "first_layer_to_nearest_ceramic_atom": {"Rh–O": {"least_angstrom": 2.06, "mean_angstrom": 3.11, "film_atoms": 12, "film_atoms_near_the_least": 2, "near_means_within_angstrom": 0.35}, "Rh–Sr": {"least_angstrom": 2.96, "mean_angstrom": 3.24, "film_atoms": 12, "film_atoms_near_the_least": 6, "near_means_within_angstrom": 0.35}, "Rh–Ti": {"least_angstrom": 4.46, "mean_angstrom": 4.92, "film_atoms": 12, "film_atoms_near_the_least": 2, "near_means_within_angstrom": 0.35}}, "in_the_top_angstrom_of_a_cell_of_the_bare_face": "1 O and 1 Sr", "area_angstrom2": 75.1, "film_principal_strains": [0.0229, -0.0157], "angle_as_laid_between_film_shortest_in_plane_bond_and_face_shortest_repeat_degrees": 14.0, "k_mesh": [5, 2, 1], "electron_barrier_with_HSE06_edges_eV": 1.1, "ceramic_HSE06_gap_on_its_mesh_eV": 3.54, "barrier_range_over_the_middle_atoms_eV": 1.05, "barrier_definition": "The bulk's HSE06 conduction edge, lined up on the electrostatic potential at the slab's middle atoms, less the slab's r²SCAN+rVV10 Fermi level. The range is the span of those atoms' line-ups. That span is between single sites of a thin, relaxed slab, and isn't the mean's error. In 173 test designs the innermost atoms alone moved the mean by at most about 0.25 eV.", "bulk_HSE06_and_r2SCAN_edges_seconds_on_16_CPUs": 85, "crystals": ["Sr₂TiO₄ is indexed in I4/mmm, with a = 3.875 Å, c = 12.558 Å, as DFT relaxed it. It started from the Crystallography Open Database's entry 1517788, which PET-MAD relaxed first."], "structure_relaxed_by_PET_MAD": {"cell_angstrom": [[3.875, 3.875, 0.0], [-7.75, 11.625, 0.0], [0.0, 0.0, 30.552]], "elements": ["O", "O", "O", "O", "O", "Sr", "Sr", "Sr", "Sr", "Sr", "Ti", "Ti", "Ti", "Ti", "Ti", "O", "O", "O", "O", "O", "O", "O", "O", "O", "O", "Sr", "Sr", "Sr", "Sr", "Sr", "O", "O", "O", "O", "O", "O", "O", "O", "O", "O", "Sr", "Sr", "Sr", "Sr", "Sr", "Ti", "Ti", "Ti", "Ti", "Ti", "O", "O", "O", "O", "O", "O", "O", "O", "O", "O", "Sr", "Sr", "Sr", "Sr", "Sr", "O", "O", "O", "O", "O", "Rh", "Rh", "Rh", "Rh", "Rh", "Rh", "Rh", "Rh", "Rh", "Rh", "Rh", "Rh", "Rh", "Rh", "Rh", "Rh", "Rh", "Rh", "Rh", "Rh", "Rh", "Rh", "Rh", "Rh", "Rh", "Rh", "Rh", "Rh", "Rh", "Rh", "Rh", "Rh", "Rh", "Rh", "Rh", "Rh", "Rh", "Rh", "Rh", "Rh", "Rh", "Rh", "Rh", "Rh", "Rh", "Rh", "Rh", "Rh"], "positions_angstrom": [[-3.874, 7.753, 5.5], [-3.874, 11.628, 5.5], [0.001, 0.003, 5.5], [0.001, 3.878, 5.5], [0.001, 7.753, 5.5], [-1.941, 9.684, 5.659], [-5.816, 9.684, 5.659], [-5.816, 13.558, 5.659], [1.934, 5.809, 5.659], [-1.941, 5.809, 5.659], [-3.876, 7.748, 7.447], [-3.876, 11.623, 7.447], [-3.876, 15.498, 7.447], [-0.001, 3.873, 7.447], [-0.001, 7.748, 7.447], [-1.939, 7.747, 7.456], [-1.939, 11.622, 7.456], [-5.814, 11.622, 7.456], [1.936, 3.872, 7.456], [-1.939, 3.872, 7.456], [-3.879, 9.686, 7.457], [-3.879, 13.561, 7.457], [-0.004, 1.936, 7.457], [-0.004, 5.811, 7.457], [-0.004, 9.686, 7.457], [-1.938, 9.687, 9.307], [-5.812, 9.687, 9.307], [1.938, 1.938, 9.307], [1.938, 5.812, 9.307], [-1.938, 5.812, 9.307], [-3.875, 7.75, 9.466], [-3.875, 11.625, 9.466], [0.0, 0.0, 9.466], [0.0, 3.875, 9.466], [0.0, 7.75, 9.466], [-1.908, 9.66, 11.828], [-5.806, 9.692, 11.769], [1.92, 1.957, 11.821], [1.994, 5.763, 11.785], [-1.985, 5.866, 11.792], [-3.853, 7.731, 11.959], [-3.872, 11.623, 11.947], [-0.018, 0.02, 11.956], [-0.034, 3.91, 11.957], [0.031, 7.72, 11.96], [-1.933, 9.685, 13.722], [-5.812, 9.689, 13.81], [1.935, 1.943, 13.706], [1.929, 5.822, 13.857], [-1.929, 5.805, 13.863], [-3.852, 9.688, 13.778], [-3.888, 13.562, 13.773], [0.036, 1.935, 13.87], [0.004, 5.81, 13.74], [-0.023, 9.693, 13.877], [-1.936, 7.779, 13.882], [-1.931, 11.61, 13.769], [-5.807, 11.645, 13.781], [1.95, 3.847, 13.865], [-1.934, 3.876, 13.74], [-3.902, 7.778, 15.666], [-3.875, 11.631, 15.602], [3.902, 3.848, 15.668], [0.021, 3.856, 15.693], [-0.015, 7.768, 15.7], [-2.018, 9.79, 15.982], [-5.811, 9.684, 15.675], [-5.717, 13.491, 15.996], [1.895, 5.859, 15.714], [-1.884, 5.762, 15.725], [-2.199, 9.982, 18.013], [-1.621, 7.472, 18.59], [-8.736, 16.532, 18.574], [-6.106, 15.848, 18.586], [-5.52, 13.303, 18.023], [-4.826, 10.701, 18.553], [-0.326, 11.997, 18.613], [0.319, 9.412, 18.588], [-6.732, 18.406, 18.588], [-4.177, 17.776, 18.589], [-3.51, 15.179, 18.614], [-2.904, 12.622, 18.546], [-1.822, 11.511, 20.691], [-1.169, 8.963, 20.678], [-8.255, 18.001, 20.72], [-5.662, 17.33, 20.738], [-5.038, 14.737, 20.698], [-4.388, 12.185, 20.648], [-3.715, 9.617, 20.694], [0.772, 10.895, 20.743], [-6.332, 19.923, 20.72], [-7.614, 15.409, 20.697], [-3.065, 16.707, 20.699], [-2.438, 14.107, 20.738], [-1.354, 13.022, 22.865], [-0.708, 10.439, 22.865], [-0.062, 7.856, 22.865], [-5.228, 18.835, 22.865], [-4.583, 16.252, 22.865], [-3.937, 13.668, 22.865], [-3.291, 11.085, 22.865], [-2.645, 8.502, 22.865], [-1.999, 5.918, 22.865], [-7.166, 16.898, 22.865], [-6.52, 14.314, 22.865], [-5.874, 11.731, 22.865], [-2.215, 10.009, 25.052], [-1.569, 7.425, 25.052], [-8.673, 16.467, 25.052], [-6.09, 15.821, 25.052], [-5.444, 13.238, 25.052], [-4.798, 10.654, 25.052], [-0.277, 11.946, 25.052], [0.369, 9.363, 25.052], [-6.735, 18.404, 25.052], [-4.152, 17.759, 25.052], [-3.506, 15.175, 25.052], [-2.86, 12.592, 25.052]]}, "structure_relaxed_by_DFT": {"cell_angstrom": [[3.875, 3.875, 0.0], [-7.75, 11.625, 0.0], [0.0, 0.0, 30.552]], "elements": ["O", "O", "O", "O", "O", "Sr", "Sr", "Sr", "Sr", "Sr", "Ti", "Ti", "Ti", "Ti", "Ti", "O", "O", "O", "O", "O", "O", "O", "O", "O", "O", "Sr", "Sr", "Sr", "Sr", "Sr", "O", "O", "O", "O", "O", "O", "O", "O", "O", "O", "Sr", "Sr", "Sr", "Sr", "Sr", "Ti", "Ti", "Ti", "Ti", "Ti", "O", "O", "O", "O", "O", "O", "O", "O", "O", "O", "Sr", "Sr", "Sr", "Sr", "Sr", "O", "O", "O", "O", "O", "Rh", "Rh", "Rh", "Rh", "Rh", "Rh", "Rh", "Rh", "Rh", "Rh", "Rh", "Rh", "Rh", "Rh", "Rh", "Rh", "Rh", "Rh", "Rh", "Rh", "Rh", "Rh", "Rh", "Rh", "Rh", "Rh", "Rh", "Rh", "Rh", "Rh", "Rh", "Rh", "Rh", "Rh", "Rh", "Rh", "Rh", "Rh", "Rh", "Rh", "Rh", "Rh", "Rh", "Rh", "Rh", "Rh", "Rh", "Rh"], "positions_angstrom": [[-3.874, 7.753, 5.5], [-3.874, 11.628, 5.5], [0.001, 0.003, 5.5], [0.001, 3.878, 5.5], [0.001, 7.753, 5.5], [-1.941, 9.684, 5.659], [-5.816, 9.684, 5.659], [-5.816, 13.558, 5.659], [1.934, 5.809, 5.659], [-1.941, 5.809, 5.659], [-3.876, 7.748, 7.447], [-3.876, 11.623, 7.447], [-3.876, 15.498, 7.447], [-0.001, 3.873, 7.447], [-0.001, 7.748, 7.447], [-1.939, 7.747, 7.456], [-1.939, 11.622, 7.456], [-5.814, 11.622, 7.456], [1.936, 3.872, 7.456], [-1.939, 3.872, 7.456], [-3.879, 9.686, 7.457], [-3.879, 13.561, 7.457], [-0.004, 1.936, 7.457], [-0.004, 5.811, 7.457], [-0.004, 9.686, 7.457], [-1.938, 9.687, 9.307], [-5.812, 9.687, 9.307], [1.938, 1.938, 9.307], [1.938, 5.812, 9.307], [-1.938, 5.812, 9.307], [-3.875, 7.75, 9.466], [-3.875, 11.625, 9.466], [0.0, 0.0, 9.466], [0.0, 3.875, 9.466], [0.0, 7.75, 9.466], [-1.924, 9.673, 11.783], [-5.813, 9.694, 11.761], [1.918, 1.956, 11.784], [1.992, 5.761, 11.768], [-1.993, 5.871, 11.767], [-3.86, 7.738, 11.931], [-3.878, 11.629, 11.928], [-0.017, 0.02, 11.932], [-0.034, 3.911, 11.933], [0.033, 7.719, 11.933], [-1.938, 9.692, 13.653], [-5.815, 9.692, 13.797], [1.935, 1.943, 13.659], [1.93, 5.823, 13.824], [-1.933, 5.811, 13.823], [-3.854, 9.694, 13.766], [-3.899, 13.565, 13.761], [0.034, 1.937, 13.843], [-0.002, 5.817, 13.714], [-0.037, 9.697, 13.837], [-1.944, 7.79, 13.84], [-1.941, 11.607, 13.759], [-5.812, 11.652, 13.767], [1.941, 3.844, 13.84], [-1.939, 3.879, 13.714], [-3.9, 7.777, 15.638], [-3.875, 11.63, 15.608], [3.892, 3.859, 15.64], [0.006, 3.872, 15.648], [-0.013, 7.767, 15.649], [-2.02, 9.788, 16.058], [-5.819, 9.687, 15.65], [-5.719, 13.486, 16.065], [1.893, 5.856, 15.682], [-1.9, 5.775, 15.68], [-2.212, 9.992, 18.097], [-1.609, 7.439, 18.543], [-8.73, 16.52, 18.53], [-6.117, 15.858, 18.539], [-5.507, 13.29, 18.102], [-4.839, 10.672, 18.516], [-0.315, 11.982, 18.57], [0.348, 9.398, 18.539], [-6.74, 18.406, 18.539], [-4.193, 17.78, 18.542], [-3.519, 15.187, 18.572], [-2.883, 12.63, 18.51], [-1.818, 11.507, 20.652], [-1.165, 8.959, 20.645], [-8.251, 17.998, 20.691], [-5.658, 17.328, 20.711], [-5.034, 14.735, 20.655], [-4.39, 12.184, 20.618], [-3.711, 9.612, 20.653], [0.777, 10.889, 20.708], [-6.33, 19.92, 20.691], [-7.611, 15.404, 20.672], [-3.064, 16.704, 20.656], [-2.435, 14.103, 20.708], [-1.353, 13.018, 22.817], [-0.707, 10.434, 22.817], [-0.061, 7.851, 22.817], [-5.228, 18.83, 22.817], [-4.582, 16.247, 22.817], [-3.936, 13.664, 22.817], [-3.29, 11.08, 22.817], [-2.644, 8.497, 22.817], [-1.998, 5.914, 22.817], [-7.165, 16.893, 22.817], [-6.519, 14.309, 22.817], [-5.874, 11.726, 22.817], [-2.214, 10.004, 25.004], [-1.568, 7.421, 25.004], [-8.672, 16.462, 25.004], [-6.089, 15.816, 25.004], [-5.443, 13.233, 25.004], [-4.797, 10.65, 25.004], [-0.276, 11.941, 25.004], [0.37, 9.358, 25.004], [-6.735, 18.4, 25.004], [-4.151, 17.754, 25.004], [-3.506, 15.17, 25.004], [-2.86, 12.587, 25.004]]}, "notes_on_the_results": {"warnings": ["The ceramic's top, from which the height is taken, is at its highest O, and 0.34 Å above the bare face's. Of the atoms in its outer 1 Å, 2 of 5 O have risen by 0.34 Å. The rest have kept their heights within 0.1 Å."]}, "run_times": ["search of a film's placings with PET-MAD (118 atoms): 86 s on 16 vCPUs (AMD EPYC).", "r²SCAN+rVV10 relaxation of a slab, 5 runs (48 to 118 atoms): 65 to 675 s each on 16 vCPUs (AMD EPYC, Intel Xeon).", "r²SCAN+rVV10 levels of a slab (118 atoms): 180 s on 16 vCPUs (Intel Xeon)."]}